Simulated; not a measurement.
{"material": "amorphous Zr₅₆Hf₄₄ oxide", "family": "amorphous high-κ oxides", "design": {"base": "Hf", "second": "Zr", "second_percent": 56, "third": null, "third_percent": 0, "fourth": null, "fourth_percent": 0, "nitrogen": 0}, "nominal_atomic_percent": {"Hf": 14.67, "O": 66.67, "Zr": 18.67}, "method": "One cell of this glass, which learned potentials quenched from the melt and DFT then relaxed. One cell's values scatter about the glass's. Springs kept the hot anions from pairing. So fast a quench leaves more disorder than a real glass has, and the composition may really crystallise or unmix. VASP then calculated the cells in r²SCAN+rVV10 at one k-point, without spin. A cell counts as relaxed if no force is over 0.15 eV/Å. A learned potential proposes how the ions follow a strain or a field, and directions in which it slides are pinned. That can leave one cell's modulus a fifth too high. The moduli are Voigt's averages, an upper bound. Neighbours are counted within 1.32 times the cation's usual distance to its three nearest anions, and their means are over the cations. The mean bond length averages each kind of bond's median. The formation energy is from the elements' crystals and molecules, whose runs had their own cutoff and k-meshes, with no correction. The electrons' responses are plain r²SCAN's. The spectrum is of independent electrons on a finer mesh, with the empty bands raised by HSE06's shift. Tauc's line is fitted where α is 30,000 to 200,000 per cm, and no gap is given where it ends well below the cells' lowest transitions. The index is at 633 nm, from ε∞ in a finite field, with that spectrum's dispersion.", "check_against_measurements": {"summary": "Against measurements on dense films and bulk glasses of oxides and oxynitrides, this method's mean error, and its root-mean-square error in a change, were: density 1% low and 5% (45 cases); Young's modulus 18% low and 21% (29 cases); index 1% high and 3% (34 cases); dielectric constant κ 3% low and 37% (76 cases); Tauc gap 13% low and 23% (31 cases, and 1 with no value). Over amorphous materials of all sorts, they were 1% high and 2% for 50 bond lengths, and 1% high and 13% for 53 coordination numbers. No formation energy or thermal conductivity was compared.", "properties": {"density": {"bar": "met", "least_change_taken_as_resolved": "12%"}, "Young's modulus": {"bar": "missed, with an error in a change of 21% (23% among films), against a bar of 11% and 64% for predicting no change", "least_change_taken_as_resolved": "26%"}, "refractive index": {"bar": "missed, with an error in a change of 4.1% among films, against a bar of 3.5% and 19% for predicting no change", "least_change_taken_as_resolved": "7%"}, "dielectric constant κ": {"bar": "missed, with an error in a change of 37% (45% among films), against a bar of 15% and 90% for predicting no change", "least_change_taken_as_resolved": "57%"}, "Tauc gap": {"bar": "missed, with an error in a change of 23%, against a bar of 9% and 39% for predicting no change", "least_change_taken_as_resolved": "26%"}, "mean bond length": {"bar": "missed, with an error in a change of 2.7% among films, against a bar of 2% and 22% for predicting no change", "least_change_taken_as_resolved": "4%"}, "mean coordination number": {"bar": "missed, with an error in a change of 13% (15% among films), against a bar of 10% and 69% for predicting no change", "least_change_taken_as_resolved": "17%"}}}, "known_limit": "In the comparison with measurements, five of nine films with much La or Zr had a calculated κ of 1.6 to 1.8 times the measured one, though two of LaLuO₃ had a third too little. So a rise in κ that comes from adding either may not be real.", "atoms_in_the_cell": {"Hf": 15, "O": 68, "Zr": 19}, "density_g_per_cm3": 7.096, "youngs_modulus_gpa": 128.524, "mean_coordination": 6.382, "mean_bond_length_angstrom": 2.125, "formation_energy_ev_per_atom": -3.654, "bulk_modulus_gpa": 123.539, "shear_modulus_gpa": 48.441, "failures": [], "structure_from_the_learned_potential": {"cubic_cell_side_angstrom": 10.906, "positions_angstrom": {"Hf": [[3.117, 7.484, 5.119], [3.389, 10.621, 8.701], [5.685, 0.88, 0.298], [4.454, 1.506, 3.876], [5.81, 6.702, 6.771], [9.999, 8.791, 1.33], [3.63, 3.319, 6.954], [9.858, 3.106, 9.221], [4.391, 6.604, 1.738], [6.451, 4.485, 9.156], [9.206, 3.717, 4.019], [8.098, 10.443, 8.603], [9.067, 9.487, 4.211], [1.799, 4.076, 3.277], [8.679, 6.791, 9.467]], "O": [[7.473, 0.595, 7.105], [7.872, 3.195, 8.465], [5.12, 0.205, 2.116], [7.233, 4.026, 4.947], [9.958, 9.747, 8.096], [5.626, 3.85, 7.368], [3.851, 5.348, 0.097], [4.436, 10.189, 10.631], [1.813, 7.037, 6.867], [2.074, 0.233, 10.159], [0.185, 1.826, 10.723], [10.071, 4.477, 7.402], [0.174, 8.903, 3.137], [8.228, 4.946, 2.529], [8.961, 10.296, 2.332], [1.364, 6.452, 9.66], [3.591, 1.541, 7.819], [6.861, 10.384, 10.222], [5.964, 6.671, 3.243], [8.845, 2.418, 2.631], [0.162, 4.919, 2.41], [4.552, 5.82, 5.488], [7.441, 8.404, 8.619], [1.796, 9.016, 5.216], [9.864, 5.53, 4.707], [0.251, 7.102, 1.296], [7.659, 5.792, 7.958], [10.411, 10.824, 5.031], [9.092, 0.949, 9.618], [10.032, 7.995, 5.433], [9.836, 5.344, 10.157], [3.649, 4.973, 2.812], [0.843, 3.959, 9.465], [0.32, 1.029, 2.337], [9.126, 2.452, 5.657], [5.352, 10.222, 8.025], [5.395, 6.493, 8.85], [2.901, 2.311, 2.751], [9.036, 3.157, 0.182], [0.304, 3.2, 4.31], [10.179, 7.084, 7.93], [7.377, 6.923, 5.685], [1.636, 3.592, 6.601], [7.327, 9.704, 5.022], [7.367, 5.578, 10.646], [5.906, 3.102, 10.644], [1.895, 1.11, 5.137], [5.595, 2.854, 2.703], [8.563, 7.856, 0.268], [1.757, 6.1, 4.199], [10.863, 1.754, 7.949], [4.774, 8.299, 6.16], [5.843, 7.851, 0.823], [1.919, 3.729, 1.121], [4.024, 3.298, 4.933], [5.843, 4.968, 1.636], [4.254, 10.566, 4.606], [3.747, 8.499, 8.873], [5.863, 1.503, 5.409], [3.18, 4.967, 8.172], [1.608, 10.1, 7.852], [3.297, 7.822, 0.534], [7.406, 1.367, 1.043], [10.485, 10.186, 0.088], [3.813, 1.845, 0.29], [3.651, 7.995, 3.152], [8.852, 7.681, 2.914], [2.347, 10.545, 2.069]], "Zr": [[3.321, 6.64, 9.498], [7.275, 2.55, 6.521], [7.445, 3.448, 1.309], [0.317, 2.015, 5.97], [5.733, 10.358, 5.972], [5.692, 8.709, 9.704], [0.603, 5.253, 0.275], [1.238, 10.624, 3.883], [9.082, 6.231, 6.393], [7.428, 6.672, 1.762], [0.235, 0.17, 9.237], [3.905, 9.499, 1.697], [0.504, 8.629, 6.878], [9.482, 1.114, 1.088], [10.894, 6.78, 3.429], [1.023, 5.19, 7.868], [4.16, 3.614, 1.151], [1.821, 1.461, 0.96], [5.567, 4.717, 3.934]]}}, "structure_relaxed_by_dft": {"cubic_cell_side_angstrom": 10.877, "positions_angstrom": {"Hf": [[3.123, 7.446, 5.127], [3.373, 10.594, 8.686], [5.681, 0.896, 0.268], [4.448, 1.504, 3.859], [5.804, 6.68, 6.783], [9.978, 8.76, 1.319], [3.604, 3.322, 6.928], [9.826, 3.093, 9.193], [4.361, 6.583, 1.73], [6.406, 4.478, 9.134], [9.176, 3.698, 4.014], [8.057, 10.403, 8.583], [9.06, 9.469, 4.193], [1.797, 4.055, 3.287], [8.648, 6.764, 9.43]], "O": [[7.448, 0.59, 7.08], [7.832, 3.188, 8.46], [5.145, 0.252, 2.106], [7.232, 4.046, 4.983], [9.912, 9.712, 8.063], [5.597, 3.866, 7.345], [3.781, 5.334, 0.103], [4.426, 10.175, 10.617], [1.829, 7.019, 6.876], [2.06, 0.211, 10.135], [0.185, 1.81, 10.668], [10.015, 4.465, 7.379], [0.169, 8.89, 3.128], [8.16, 4.926, 2.567], [8.933, 10.262, 2.316], [1.331, 6.447, 9.639], [3.591, 1.542, 7.792], [6.855, 10.331, 10.219], [5.931, 6.654, 3.24], [8.812, 2.404, 2.627], [0.149, 4.904, 2.418], [4.535, 5.81, 5.491], [7.396, 8.363, 8.595], [1.795, 8.973, 5.207], [9.847, 5.506, 4.695], [0.277, 7.084, 1.298], [7.609, 5.778, 7.929], [10.419, 10.795, 5.033], [9.051, 0.954, 9.575], [10.003, 7.967, 5.406], [9.811, 5.324, 10.106], [3.634, 4.964, 2.81], [0.846, 3.938, 9.432], [0.334, 1.001, 2.327], [9.1, 2.42, 5.643], [5.358, 10.218, 8.029], [5.373, 6.477, 8.876], [2.922, 2.318, 2.721], [9.063, 3.167, 0.202], [0.292, 3.165, 4.288], [10.139, 7.059, 7.905], [7.339, 6.917, 5.656], [1.614, 3.582, 6.563], [7.313, 9.686, 5.003], [7.365, 5.529, 10.634], [5.878, 3.097, 10.609], [1.944, 1.12, 5.083], [5.596, 2.876, 2.707], [8.545, 7.826, 0.257], [1.753, 6.061, 4.218], [10.848, 1.754, 7.919], [4.771, 8.285, 6.153], [5.842, 7.88, 0.878], [1.892, 3.702, 1.126], [4.004, 3.308, 4.909], [5.81, 4.981, 1.603], [4.252, 10.502, 4.536], [3.73, 8.496, 8.822], [5.824, 1.503, 5.401], [3.164, 4.953, 8.146], [1.602, 10.081, 7.811], [3.346, 7.832, 0.495], [7.397, 1.387, 1.005], [10.446, 10.143, 0.063], [3.8, 1.84, 0.264], [3.614, 7.953, 3.146], [8.838, 7.655, 2.908], [2.396, 10.521, 2.07]], "Zr": [[3.277, 6.644, 9.465], [7.255, 2.544, 6.517], [7.434, 3.46, 1.284], [0.312, 1.967, 5.933], [5.717, 10.321, 5.957], [5.654, 8.678, 9.706], [0.595, 5.223, 0.281], [1.292, 10.563, 3.871], [9.036, 6.203, 6.363], [7.4, 6.666, 1.755], [0.227, 0.167, 9.202], [3.975, 9.485, 1.744], [0.492, 8.607, 6.868], [9.461, 1.113, 1.087], [0.001, 6.764, 3.431], [1.011, 5.166, 7.836], [4.136, 3.604, 1.152], [1.816, 1.451, 0.949], [5.567, 4.711, 3.926]]}}, "run_times": ["melt and quench on the learned potential PET-MAD-S 1.6, 6 runs (102 atoms): 4,083 to 8,525 s each on 4 vCPUs (AMD EPYC, Intel Xeon).", "r²SCAN+rVV10 relaxation in VASP, 6 runs (102 atoms): 311 to 1,304 s each on 16 vCPUs (AMD EPYC, Intel Xeon).", "r²SCAN response to a field in VASP, 4 runs (102 atoms): 1,304 to 2,703 s each on 16 vCPUs (AMD EPYC, Intel Xeon).", "r²SCAN+rVV10 force constants in VASP, 4 runs (102 atoms): 494 to 635 s each on 16 vCPUs (AMD EPYC, Intel Xeon).", "r²SCAN+rVV10 elastic constants in VASP, 5 runs (102 atoms): 901 to 1,214 s each on 16 vCPUs (AMD EPYC, Intel Xeon).", "HSE06 levels in VASP, 4 runs (102 atoms): 177 to 217 s each on 16 vCPUs (AMD EPYC, Intel Xeon).", "r²SCAN optical spectrum in VASP, 4 runs (102 atoms): 683 to 1,118 s each on 16 vCPUs (AMD EPYC, Intel Xeon).", "r²SCAN+rVV10 elastic constants in VASP, with no result: 856 s on 16 vCPUs (AMD EPYC)."]}